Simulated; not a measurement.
{"formula": "YMnInTe3", "space_group": "P2_1/m", "property": "magnetic ground state among collinear orders", "method": {"name": "r²SCAN+rVV10", "program": "dft", "known_error": "On insulators without a U in our tests, it told rightly whether a magnet has a net moment or is an antiferromagnet in 124 of 135, missed measured ordered moments by 0.4 μB on average, and gave an order to 9 of 22 that really have none. Its competing phases and elements may have used any of our builds. Put on one zero, their energies agreed within 0.13 meV per atom in nine of ten, but about one magnetic run in fifty ended in another state."}, "notes": ["The moments are spins alone, and a site's is that within a sphere whose radius is about 0.4 of its atom's shortest bond.", "The values with spin–orbit coupling rest on a further run, with no atom moved and the spins started along c. All the others leave it out.", "Without a U, the gap in r²SCAN+rVV10 of a compound with moments on an open d shell can be several times too narrow."], "caution": "Some of these results are doubtful; see the notes after them.", "structure": {"cell": {"a": 9.341, "b": 4.383, "c": 10.013, "beta": 105.4}, "sites": [["Y", "2e", 0.1683, 0.25, 0.1432], ["Mn", "2e", 0.5778, 0.25, 0.5978], ["In", "2e", 0.6977, 0.25, 0.2142], ["Te", "2e", 0.0525, 0.25, 0.8283], ["Te", "2e", 0.282, 0.25, 0.4725], ["Te", "2e", 0.6048, 0.25, 0.8734]], "relaxed_in": "r²SCAN+rVV10", "starting_structure": "a calculated one from the Open Quantum Materials Database"}, "values": {"magnetic_order": "antiferromagnetic", "kind_of_order_is_decided_in_this_method": true, "net_moment_μB_per_formula_unit": 0.0, "site_moments_μB": {"Mn": [4.23, -4.23]}, "with_spin_orbit": {"sizes_of_spin_moments_μB": {"Mn": 4.23}}, "without_it_on_the_same_k_points": {"sizes_of_spin_moments_μB": {"Mn": 4.23}}, "list_of_orders": [{"order": "the ground state's order (spins opposed in all of the Mn–Mn pairs at 3.16 Å, all at 8.74 Å and all at 8.79 Å)", "energy_meV_per_magnetic_atom": -149}, {"order": "spins opposed in all of the Mn–Mn pairs at 3.16 Å, none at 8.74 Å and none at 8.79 Å", "energy_meV_per_magnetic_atom": -146}, {"order": "spins opposed in all of the Mn–Mn pairs at 3.16 Å, all at 8.74 Å and none at 8.79 Å", "energy_meV_per_magnetic_atom": -146}, {"order": "spins opposed in all of the Mn–Mn pairs at 3.16 Å, none at 8.74 Å and all at 8.79 Å", "energy_meV_per_magnetic_atom": -145}, {"order": "parallel spins", "energy_meV_per_magnetic_atom": 0}]}, "ground_state": {"method": "r²SCAN+rVV10", "program": "dft", "energy_above_hull_meV_per_atom": 33}, "notes_on_the_results": {"notes": ["By their coarse meshes of k-points, the list's energies can be several meV off.", "The crystal's relaxation moved far from the starting structure.", "Spins are opposed in all of the Mn–Mn pairs at 3.04 Å and in none at 4.38 Å. The spins form alternating (010) layers, 2.2 Å apart.", "This is the lowest state found from 14 collinear starts. The list's distances and energies, per Mn, are from rougher runs with fewer k-points, on the structure relaxed from parallel spins. With the two compared states relaxed and with the full k-points, this state lies 169 meV per Mn below parallel spins. The list leaves out further states, from −114 up."]}}